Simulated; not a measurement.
{"formula": "MnMoO4", "space_group": "P2/c", "property": "relaxed structure and ground state", "method": {"name": "PBE+D3", "program": "dft", "in_general": "The crystal is relaxed with density functional theory in a plane-wave PAW code, using PBE+D3, with spin. That is PBE, a GGA functional, with the D3(BJ) correction for dispersion forces. DFT starts from a learned potential's guess (PET-MAD or PET-OMat) where that lies near the starting structure, and from the starting structure too where the guess goes far. A few collinear magnetic orders are tried wherever a moment survives, and the relaxation keeps the starting symmetry unless such an order lowers it. All this is at 0 K, for perfectly ordered crystals, without zero-point energy, spin–orbit coupling or a Hubbard U.", "caveats": ["This is the dense wolframite form. The usual form is in C2/m, and is calculated apart."]}, "caution": "Some of these results are doubtful; see the notes after them.", "values": {"volume_Å3_per_atom": 11.11, "density_g_per_cm3": 5.35, "formation_energy_eV_per_atom": -1.887, "band_gap_eV": 0.74, "least_direct_gap_eV": 0.81, "magnetic_order": "antiferromagnetic", "net_spin_moment_μB_per_formula_unit": 0.0, "largest_atomic_spin_moment_μB": 3.72}, "structure": {"cell": {"a": 4.7, "b": 5.726, "c": 4.954, "beta": 90.65}, "sites": [["Mn", "2e", 0, 0.1807, 0.25], ["Mo", "2f", 0.5, 0.6829, 0.25], ["O", "4g", 0.2414, 0.1228, 0.5955], ["O", "4g", 0.2799, 0.3925, 0.0606]], "relaxed_in": "PBE+D3", "starting_structure": "a calculated one from the Materials Project", "before_relaxation": {"space_group": "P2/c", "cell": {"a": 4.749, "b": 5.729, "c": 4.951, "beta": 90.59}, "sites": [["Mn", "2e", 0, 0.182, 0.25], ["Mo", "2f", 0.5, 0.6852, 0.25], ["O", "4g", 0.2451, 0.1232, 0.6006], ["O", "4g", 0.2846, 0.3942, 0.0577]]}}, "notes_on_the_results": {"notes": ["Relaxed MnMoO₄: space group P2/c, 12 atoms in the primitive cell, 11.11 Å³ per atom, 5.35 g/cm³", "Neighbours: Mn has 6 O (2 at 2.03, 2 at 2.07 and 2 at 2.22 Å) [MnO₆ octahedron, angles 77 to 106°]. Mo has 6 O (2 at 1.81, 2 at 1.91 and 2 at 2.17 Å) [MoO₆ octahedron, uneven bonds, angles 75 to 104°]. O1 has 1 Mo at 1.81 Å and 2 Mn at 2.07 and 2.22 Å. O2 has 2 Mo at 1.91 and 2.17 Å and 1 Mn at 2.03 Å. The shortest Mn–Mn distance is 3.23 Å, Mo–Mo 3.24 Å and Mn–Mo 3.48 Å.", "Formation energy: −1.887 eV per atom, from antiferromagnetic γ-Mn (space group I4/mmm, not its usual form), bcc Mo (space group Im-3m) and O₂ molecules.", "D3's coefficients for Mn aren't steady in this crystal. As its lengths go from 85% to 102%, their change moves D3's energy by 67 meV per atom, by the program s-dftd3. In our tests of HSE06+D3, crystals in which it moved by over 8 meV per atom typically came out 2% larger in volume than in r²SCAN+rVV10, and others 3% smaller. So this cell and its energy may be false.", "Magnetism: antiferromagnetic, with no net moment. Spins are parallel out to 4.42 Å, and opposed in all of the Mn–Mn pairs at 4.70 Å and in none at 4.95 Å. The spins form alternating (100) layers, 4.7 Å apart. The moments within atomic spheres, whose radii are about 0.4 of each atom's shortest bond and so grow with it, are Mn ±3.72 μB.", "This is the lowest state found from 14 collinear starts. On the structure relaxed from parallel spins, rougher runs with fewer k-points give the states these energies in meV per Mn, by the share of Mn–Mn pairs that are opposed: this order (none at 3.23 Å, none at 4.42 Å and all at 4.71 Å), −75; half at 3.23 Å, half at 4.42 Å and half at 4.71 Å, −70; none at 3.23 Å, all at 4.42 Å and all at 4.71 Å, −61; half at 3.23 Å, half at 4.42 Å and none at 4.71 Å, −60; all at 3.23 Å, all at 4.42 Å and none at 4.71 Å, −52; parallel, 0. With each relaxed and with the full k-points, this state lies 77 meV per Mn below parallel spins. The list leaves out further states, from −60 up.", "Band gap (PBE+D3): 0.74 eV, indirect. The least direct gap is 0.81 eV. That is in the zone of the magnetic cell, which is twice as large as the crystal's primitive cell and folds its bands."], "on_the_method": {"caveats": ["D3's coefficients for Mn aren't steady in this crystal. As its lengths go from 85% to 102%, their change moves D3's energy by 67 meV per atom, by the program s-dftd3. In our tests of HSE06+D3, crystals in which it moved by over 8 meV per atom typically came out 2% larger in volume than in r²SCAN+rVV10, and others 3% smaller. So this cell and its energy may be false.", "D3's coefficients change steeply with this crystal's size, which may have given it a false cell, energy, modulus or magnetic order."]}}, "run_times": {"this_calculation": ["PBE+D3 single point, 15 runs (spin-polarised): from 9 s (12 atoms, 90 k-points, light settings) to 22 s (12 atoms, 300 k-points) on 4 vCPUs (Intel Xeon), summing to 3.3 min.", "PBE+D3 single point, 7 runs (spin-polarised): from 6 s to 13 s (both of those: 24 atoms, 48 k-points, light settings) on 16 vCPUs, summing to 64 s.", "PBE+D3 relaxation, 2 runs (spin-polarised): 8 s (12 atoms, 150 k-points, 9 steps) and 16 s (24 atoms, 72 k-points, 8 steps) on 16 vCPUs (AMD EPYC).", "PBE+D3 single point with band energies, 3 runs (24 atoms, 144 k-points, spin-polarised): from 12 s (bands at 37 k-points) to 34 s (bands at 164 k-points) on 16 vCPUs, summing to 70 s.", "s-dftd3, D3 dispersion energies at several volumes (12 atoms): 2 s on 4 vCPUs (Intel Xeon).", "Together these used 55 vCPU-minutes."]}}